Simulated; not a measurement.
{"formula": "NbFeP", "space_group": "Pnma", "property": "relaxed structure and formation energy", "method": {"name": "r²SCAN", "program": "dft", "known_error": "On compounds other than oxides and halides in our tests, it missed measured formation enthalpies by 0.06 eV per atom and volumes by 1.6% on average. Its competing phases and elements may have used any of our builds. Put on one zero, their energies agreed within 0.13 meV per atom in nine of ten, but about one magnetic run in fifty ended in another state."}, "notes": ["A learned potential took the relaxation's first steps, and DFT finished it. No distortion of lower symmetry was looked for, except any that an order of spins or orbitals brings, so the crystal may be unstable against one.", "The hull is built from a list of measured and predicted phases of these elements, in the same method. Most of those were relaxed by a learned potential and then loosely by DFT, which in a few left the potential's cell as it was.", "In our tests the cohesive energies of 22 transition metals missed by 0.4 eV per atom on average, and a compound carries its elements' errors in proportion.", "The states at the Fermi level are averaged over about 0.1 eV.", "The formation energy is relative to bcc Nb, ferromagnetic bcc Fe and black P (measured enthalpies usually start from red P or else from white P, which lies higher).", "Our list of phases has no other structure of this formula, so none was compared.", "r²SCAN puts the magnetic metals Cr, Fe and Co too low in energy beside many of their compounds, so one that has been made can seem unstable, most of all where that element is among its competing phases. In our tests, the formation energies of CoSb, Co₂P, Zr₂Co, HfCo₂, FeGe, FeSi and Cr₃Si lay about 0.1 to 0.2 eV per atom above measured ones, but those of Pt's alloys with Cr or Fe (CrPt₃, FePt, FePt₃ and Fe₃Pt) lay about as far below."], "values": {"formation_energy_eV_per_atom": -0.787, "energy_above_hull_meV_per_atom": 0, "cohesive_energy_eV_per_atom": 5.61, "band_gap_eV": 0.0, "states_at_fermi_level_per_eV_per_atom": 0.26, "unenhanced_sommerfeld_coefficient_mJ_per_K2_per_mol_of_atoms": 0.61, "density_g_per_cm3": 7.91, "volume_Å3_per_atom": 12.57, "magnetic_order": "none", "dimensions_of_bonding": 3, "is_polar": false, "nearest_neighbours_Å": {"Fe–P": 2.23, "Nb–P": 2.58}, "neighbours": {"Nb": "5 P (1 at 2.58 and 4 at 2.59 Å), 6 Fe (2 at 2.72, 1 at 2.76 and 3 at 2.85 Å) and 4 Nb (2 at 3.04 and 2 at 3.22 Å) [1 more P at 3.37 Å]", "Fe": "4 P (2 at 2.23, 1 at 2.24 and 1 at 2.36 Å), 2 Fe at 2.63 Å and 6 Nb (2 at 2.72, 1 at 2.76 and 3 at 2.85 Å) [FeP₄ tetrahedron, angles 101 to 116°]", "P": "4 Fe (2 at 2.23, 1 at 2.24 and 1 at 2.36 Å) and 5 Nb (1 at 2.58 and 4 at 2.59 Å)"}, "lowest_mixture_of_other_formulas": [{"formula": "NbP", "space_group": "I4_1md", "share_of_atoms": 0.667, "formation_energy_eV_per_atom": -1.107, "structure_is_from": "the Materials Project"}, {"formula": "Fe", "share_of_atoms": 0.333}], "energy_above_that_mixture_meV_per_atom": -49}, "structure": {"cell": {"a": 6.12, "b": 3.577, "c": 6.892}, "sites": [["Nb", "4c", 0.0201, 0.25, 0.1774], ["Fe", "4c", 0.1407, 0.25, 0.5628], ["P", "4c", 0.2792, 0.25, 0.8828]], "relaxed_in": "r²SCAN", "before_relaxation": {"source": "a calculated one from the Materials Project", "space_group": "Pnma", "cell": {"a": 6.134, "b": 3.581, "c": 6.915}, "sites": [["Nb", "4c", 0.0203, 0.25, 0.177], ["Fe", "4c", 0.1407, 0.25, 0.5626], ["P", "4c", 0.2802, 0.25, 0.883]]}}, "notes_on_the_results": {"notes": ["Through its 5 P, Nb shares edges with 6 Nb and 6 Fe, and corners with 8 Nb (Nb–P–Nb 136°) and 8 Fe. Through its 4 P, Fe shares edges with 6 Nb and 2 Fe, and corners with 8 Nb and 8 Fe (Fe–P–Fe 107 to 127°).", "The relaxed crystal is itself among the listed phases, one from the Materials Project, and the Materials Project or the COD lists a sample in its space group.", "No lower state came from starting with parallel or opposed spins.", "It has no gap, as the valence and conduction bands overlap, by at least 0.43 eV."]}, "run_times": {"relaxation_and_ground_state": ["r²SCAN single point, 14 runs (12 atoms): from 9 s (224 k-points, light settings) to 34 s (224 k-points, spin-polarised, light settings) on 4 vCPUs (AMD EPYC), summing to 4.8 min.", "r²SCAN single point, 8 runs (spin-polarised, light settings): from 8 s (12 atoms, 200 k-points) to 25 s (24 atoms, 120 k-points) on 16 vCPUs (AMD EPYC), summing to 2.4 min.", "r²SCAN relaxation, 5 runs (12 atoms): from 12 s (240 k-points, 7 steps) to 65 s (224 k-points, spin-polarised, 10 steps) on 16 vCPUs (AMD EPYC), summing to 3.1 min.", "r²SCAN single point with band energies, 2 runs (12 atoms, 320 k-points): 11 s (bands at 256 k-points) and 22 s (bands at 813 k-points) on 16 vCPUs (AMD EPYC).", "r²SCAN single point with band energies, 2 runs (12 atoms, 320 k-points): 15 s (bands at 17 k-points) and 16 s (bands at 27 k-points) on 4 vCPUs (AMD EPYC).", "Together these used 2.0 vCPU-hours."]}}